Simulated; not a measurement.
{"material": "amorphous Ta₈₂Nb₁₈ oxide", "family": "optical oxide films and glasses", "design": {"base": "Ta", "second": "Nb", "second_percent": 18, "third": null, "third_percent": 0, "fourth": null, "fourth_percent": 0}, "nominal_atomic_percent": {"Nb": 5.14, "O": 71.43, "Ta": 23.43}, "method": "One cell of this glass, which learned potentials quenched from the melt and DFT then relaxed. One cell's values scatter about the glass's. Springs kept the hot anions from pairing. So fast a quench leaves more disorder than a real glass has, and the composition may really crystallise or unmix. VASP then calculated the cells in r²SCAN+rVV10 at one k-point, without spin. A cell counts as relaxed if no force is over 0.15 eV/Å. A learned potential proposes how the ions follow a strain or a field, and directions in which it slides are pinned. That can leave one cell's modulus a fifth too high. The moduli are Voigt's averages, an upper bound. Neighbours are counted within 1.32 times the cation's usual distance to its three nearest anions, and their means are over the cations. The mean bond length averages each kind of bond's median. The formation energy is from the elements' crystals and molecules, whose runs had their own cutoff and k-meshes, with no correction. The electrons' responses are plain r²SCAN's. The spectrum is of independent electrons on a finer mesh, with the empty bands raised by HSE06's shift. Tauc's line is fitted where α is 30,000 to 200,000 per cm, and no gap is given where it ends well below the cells' lowest transitions. The index is at 633 nm, from ε∞ in a finite field, with that spectrum's dispersion.", "check_against_measurements": {"summary": "Against measurements on dense films and bulk glasses of oxides and oxynitrides, this method's mean error, and its root-mean-square error in a change, were: density 1% low and 5% (45 cases); Young's modulus 18% low and 21% (29 cases); index 1% high and 3% (34 cases); dielectric constant κ 3% low and 37% (76 cases); Tauc gap 13% low and 23% (31 cases, and 1 with no value). Over amorphous materials of all sorts, they were 1% high and 2% for 50 bond lengths, and 1% high and 13% for 53 coordination numbers. No formation energy or thermal conductivity was compared.", "properties": {"density": {"bar": "met", "least_change_taken_as_resolved": "12%"}, "Young's modulus": {"bar": "missed, with an error in a change of 21% (23% among films), against a bar of 11% and 64% for predicting no change", "least_change_taken_as_resolved": "26%"}, "refractive index": {"bar": "missed, with an error in a change of 4.1% among films, against a bar of 3.5% and 19% for predicting no change", "least_change_taken_as_resolved": "7%"}, "dielectric constant κ": {"bar": "missed, with an error in a change of 37% (45% among films), against a bar of 15% and 90% for predicting no change", "least_change_taken_as_resolved": "57%"}, "Tauc gap": {"bar": "missed, with an error in a change of 23%, against a bar of 9% and 39% for predicting no change", "least_change_taken_as_resolved": "26%"}, "mean bond length": {"bar": "missed, with an error in a change of 2.7% among films, against a bar of 2% and 22% for predicting no change", "least_change_taken_as_resolved": "4%"}, "mean coordination number": {"bar": "missed, with an error in a change of 13% (15% among films), against a bar of 10% and 69% for predicting no change", "least_change_taken_as_resolved": "17%"}}}, "atoms_in_the_cell": {"Nb": 5, "O": 70, "Ta": 23}, "density_g_per_cm3": 7.141, "youngs_modulus_gpa": 116.091, "mean_coordination": 5.75, "mean_bond_length_angstrom": 1.967, "formation_energy_ev_per_atom": -3.013, "static_dielectric_constant": 21.073, "refractive_index": 2.167, "tauc_gap_ev": 4.457, "bulk_modulus_gpa": 87.074, "shear_modulus_gpa": 45.426, "electronic_dielectric_constant": 4.486, "hse06_gap_between_levels_at_gamma_ev": 4.598, "failures": [], "structure_from_the_learned_potential": {"cubic_cell_side_angstrom": 11.053, "positions_angstrom": {"Nb": [[8.075, 1.464, 4.048], [5.258, 3.191, 3.115], [8.099, 10.094, 0.918], [5.519, 10.896, 2.774], [8.024, 3.639, 10.665]], "O": [[3.676, 9.031, 0.337], [7.63, 0.012, 2.7], [3.941, 2.143, 6.459], [9.994, 4.479, 3.801], [0.555, 3.146, 2.14], [7.525, 5.355, 11.029], [0.887, 0.258, 1.763], [9.379, 6.123, 1.549], [6.009, 1.47, 3.985], [8.54, 2.959, 5.26], [9.402, 9.139, 5.76], [5.458, 8.773, 9.394], [9.167, 0.617, 0.757], [9.863, 9.331, 0.177], [9.25, 9.444, 8.41], [5.235, 6.181, 9.29], [7.383, 4.844, 6.223], [3.024, 3.683, 10.693], [0.323, 10.846, 6.316], [2.347, 4.241, 5.558], [6.847, 4.063, 8.499], [7.708, 8.121, 10.836], [7.474, 10.545, 10.192], [9.146, 3.467, 9.137], [3.088, 0.95, 10.954], [5.112, 1.471, 1.678], [1.073, 5.885, 2.493], [8.199, 8.462, 2.296], [9.68, 1.585, 3.134], [4.695, 2.154, 9.235], [4.697, 4.595, 7.161], [2.672, 10.977, 8.071], [1.616, 8.742, 5.059], [5.61, 6.971, 0.969], [9.305, 3.347, 0.951], [3.434, 2.456, 3.54], [0.305, 4.845, 11.024], [6.799, 2.078, 6.987], [4.931, 4.504, 4.421], [3.623, 10.648, 2.536], [7.243, 5.944, 3.065], [5.358, 6.886, 6.323], [1.213, 5.04, 8.544], [7.251, 3.423, 3.195], [0.506, 2.075, 10.71], [11.036, 0.003, 8.847], [8.498, 0.318, 5.403], [3.178, 6.733, 4.208], [0.653, 6.165, 5.132], [0.055, 7.371, 9.56], [2.565, 0.273, 5.23], [6.094, 9.868, 1.341], [6.498, 2.609, 10.89], [1.801, 8.569, 2.199], [1.262, 8.706, 7.865], [4.785, 3.879, 1.455], [2.752, 6.581, 6.995], [0.71, 2.497, 5.02], [2.858, 6.976, 9.954], [10.568, 8.07, 3.444], [3.901, 9.139, 6.543], [5.335, 10.075, 4.499], [9.275, 1.511, 7.456], [6.753, 9.646, 7.266], [10.125, 4.246, 6.734], [7.524, 7.167, 8.213], [1.707, 2.378, 8.533], [8.965, 6.451, 4.991], [6.984, 8.215, 4.711], [1.41, 9.965, 10.529]], "Ta": [[5.225, 2.819, 7.602], [5.701, 8.889, 5.924], [8.09, 4.809, 4.42], [9.691, 10.759, 6.91], [3.703, 5.671, 5.595], [1.271, 7.444, 3.713], [4.496, 2.406, 0.109], [7.58, 6.799, 1.364], [1.722, 0.689, 9.422], [10.687, 1.609, 1.457], [2.153, 9.857, 6.455], [8.447, 3.201, 7.317], [4.604, 7.614, 10.588], [2.368, 10.064, 1.299], [8.857, 8.156, 4.317], [0.221, 4.358, 5.305], [10.789, 4.852, 1.753], [2.57, 2.117, 5.111], [7.339, 8.986, 9.097], [1.684, 6.884, 8.547], [1.352, 3.702, 9.913], [6.275, 5.856, 7.805], [10.84, 9.232, 9.7]]}}, "structure_relaxed_by_dft": {"cubic_cell_side_angstrom": 11.014, "positions_angstrom": {"Nb": [[8.044, 1.455, 4.05], [5.267, 3.199, 3.092], [8.043, 10.074, 0.921], [5.483, 10.863, 2.774], [7.999, 3.626, 10.624]], "O": [[3.667, 9.018, 0.32], [7.59, 0.015, 2.693], [3.932, 2.127, 6.425], [9.961, 4.462, 3.777], [0.571, 3.135, 2.138], [7.481, 5.33, 11.001], [0.851, 0.24, 1.755], [9.334, 6.102, 1.546], [5.981, 1.478, 3.992], [8.507, 2.965, 5.243], [9.417, 9.098, 5.758], [5.4, 8.731, 9.343], [9.106, 0.638, 0.743], [9.792, 9.296, 0.188], [9.198, 9.4, 8.4], [5.221, 6.134, 9.293], [7.362, 4.842, 6.237], [3.002, 3.656, 10.604], [0.349, 10.846, 6.279], [2.356, 4.218, 5.534], [6.843, 4.035, 8.501], [7.638, 8.099, 10.804], [7.407, 10.53, 10.156], [9.16, 3.468, 9.122], [3.059, 0.915, 10.943], [5.118, 1.47, 1.665], [1.099, 5.86, 2.476], [8.166, 8.45, 2.303], [9.651, 1.576, 3.135], [4.67, 2.093, 9.204], [4.693, 4.571, 7.145], [2.673, 10.928, 8.057], [1.604, 8.702, 5.054], [5.561, 6.923, 1.013], [9.285, 3.344, 0.96], [3.435, 2.457, 3.503], [0.32, 4.845, 10.966], [6.796, 2.066, 6.956], [4.946, 4.496, 4.414], [3.597, 10.646, 2.543], [7.214, 5.935, 3.075], [5.345, 6.855, 6.298], [1.184, 5.013, 8.45], [7.247, 3.403, 3.153], [0.508, 2.057, 10.662], [10.977, 10.997, 8.792], [8.492, 0.306, 5.39], [3.2, 6.73, 4.184], [0.673, 6.143, 5.104], [0.018, 7.306, 9.529], [2.589, 0.257, 5.193], [6.044, 9.818, 1.339], [6.482, 2.584, 10.843], [1.827, 8.554, 2.19], [1.226, 8.678, 7.844], [4.772, 3.883, 1.424], [2.758, 6.561, 6.978], [0.699, 2.479, 5.001], [2.824, 6.934, 9.936], [10.548, 8.036, 3.408], [3.89, 9.088, 6.531], [5.317, 10.039, 4.498], [9.267, 1.516, 7.43], [6.723, 9.676, 7.251], [10.085, 4.254, 6.718], [7.49, 7.164, 8.185], [1.662, 2.348, 8.452], [8.968, 6.422, 5.001], [6.987, 8.187, 4.725], [1.377, 9.925, 10.483]], "Ta": [[5.214, 2.784, 7.581], [5.684, 8.857, 5.915], [8.076, 4.809, 4.411], [9.689, 10.722, 6.908], [3.714, 5.661, 5.584], [1.3, 7.418, 3.684], [4.478, 2.397, 0.105], [7.536, 6.796, 1.352], [1.696, 0.682, 9.396], [10.63, 1.612, 1.456], [2.146, 9.836, 6.434], [8.435, 3.204, 7.302], [4.574, 7.562, 10.567], [2.367, 10.061, 1.275], [8.853, 8.129, 4.3], [0.233, 4.341, 5.292], [10.758, 4.838, 1.736], [2.569, 2.113, 5.074], [7.269, 8.983, 9.043], [1.653, 6.858, 8.513], [1.321, 3.685, 9.828], [6.259, 5.821, 7.792], [10.774, 9.169, 9.669]]}}, "run_times": ["melt and quench on the learned potential PET-MAD-S 1.6 (with VASP's single points, to correct its pressure), 6 runs (98 atoms): 8,027 to 9,165 s each on 4 vCPUs (AMD EPYC).", "r²SCAN+rVV10 relaxation in VASP, 6 runs (98 atoms): 529 to 2,122 s each on 16 vCPUs (AMD EPYC, Intel Xeon).", "r²SCAN response to a field in VASP, 4 runs (98 atoms): 1,409 to 6,591 s each on 16 vCPUs (AMD EPYC, Intel Xeon).", "r²SCAN+rVV10 force constants in VASP, 4 runs (98 atoms): 693 to 2,460 s each on 16 vCPUs (AMD EPYC, Intel Xeon).", "r²SCAN+rVV10 elastic constants in VASP, 6 runs (98 atoms): 886 to 1,579 s each on 16 vCPUs (AMD EPYC).", "HSE06 levels in VASP, 4 runs (98 atoms): 266 to 953 s each on 16 vCPUs (AMD EPYC, Intel Xeon).", "r²SCAN optical spectrum in VASP, 4 runs (98 atoms): 605 to 1,630 s each on 16 vCPUs (AMD EPYC, Intel Xeon)."]}